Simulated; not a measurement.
{"subject": "Diffusion of Br along the Σ5 (310)[001] symmetric tilt boundary of Cu (fcc)", "series": ["Solutes and the host's own atoms diffusing along the Σ5 (310)[001] symmetric tilt boundary of Cu (fcc), in which the moving element changes", "Diffusion of Br along grain boundaries of Cu (fcc), in which the boundary changes", "Diffusion of Br along the Σ5 (310)[001] symmetric tilt boundary of metals, in which the host changes"], "method": "Plane-wave PAW r²SCAN, at a cutoff of 450 eV, with no spin–orbit coupling, zero-point energy, tunnelling or entropy. The periodic cell has 160 sites and one defect, 9.1 Å from its images. Its size is fixed, as are the atoms at its second boundary, 11.6 Å away. The perfect crystal's cell has 108 sites, and meshes that are about as dense. A learned potential proposed the defect's forms and the hops between them, some of several atoms at once, within about 4.5 Å of the boundary. An optimiser of ours then relaxed on r²SCAN's forces the forms that might be lowest, and the forms and saddles of the lowest routes, aiming at 0.03 eV/Å, on 4 k-points and with a Gaussian smearing of 0.25 eV. Those runs had no spin. It passed by those of the host's hops that the potential, corrected by the case's DFT results, put about 0.3 eV or more under their route's top. Hops in which atoms pass from site to site in a ring round the cell were left out. Each relaxed hop was traced from end to end, in steps that move no atom by more than about 1 Å, so a short one may have no points but its ends and its top. No frequencies were calculated. Each energy is a single point on 32 k-points, with a search for lower electronic states, extrapolated from a smearing of 0.15 eV. There the program solves a few k-points and interpolates to the rest, and the search's trials take a coarser mesh. The other methods are such single points on r²SCAN's deciding structures, on 32 k-points, scaled to their own volume of Cu: PBEsol (360 eV, lengths × 0.9964) and RPBE (360 eV, lengths × 1.0269). Lengths, charges and moments are r²SCAN's. A route is a chain of hops that carries Br on without end, at least partly along the named direction, and its migration barrier is its highest point over that defect's lowest form. A guest and its vacancy or extra atom travel together, within about half the cell's width, so routes on which they part are left out. Each activation energy counts from the lowest state in its own cell, so where the boundary binds the mover it can have a higher one than the crystal and still carry more. An activation energy adds the cost of forming that defect from the lowest state of Br in the same cell, with the host's atoms taken from or given to the perfect crystal.", "known_errors": "In random cases without a gap, a second search, twice as hard and on another potential, changed the easiest direction's value by 0.03 eV on average (2% of the mean value), and by over 0.1 eV in 4 of 32, and the other direction's by 0.02 eV on average (1% of the mean value), and by over 0.1 eV in 3 of 32. In tests, mostly of metals' grain boundaries, a new search in a cell of about twice the area changed the easiest direction's value by 0.15 eV on average (8% of the mean value), and by over 0.1 eV in 7 of 12, and the other direction's by 0.13 eV on average (6% of the mean value), and by over 0.1 eV in 3 of 11. One ordered boundary or interface at 0 K isn't a real one, which is more disordered and has many routes.", "lab_check": "This sort missed its lab check, of activation energies in metals. Differences between guests in one metal were off by 0.41 eV, or 148% of their measured size. Differences between metals' self-diffusion were off by 0.50 eV, or 54% of their measured size. Most guests' measurements are of the triple product, which includes segregation, and were compared with the route's top over the guest in the perfect crystal. The median of three of our higher-energy boundaries stood for a polycrystal. Each was taken in its easiest direction, though a real polycrystal needs the harder ones too.", "clean_boundary": {"method": "r²SCAN", "crystal": "fcc", "sigma": 5, "disorientation_deg": 36.87, "energy_J_m2": 0.972, "excess_volume_A": 0.33, "work_of_separation_J_m2": 2.82, "roomiest_hole_radius_A": 2.03, "roomiest_hole_radius_in_the_bulk_A": 1.79, "repeat_in_coincidence_cells": 1, "found_by": "A search of 1,189 trials on interatomic potentials, ranked by the learned PET-MAD, varied the grains' slide, the boundary's number of atoms and its repeat, at the crystal's composition. r²SCAN relaxed the lowest candidates, and this is the lowest of those that ended soundly, or the simplest that ties with it."}, "in_the_perfect_crystal": [{"defect": "Br on a site", "searched": {"PET-MAD": {"starts": 5, "forms": 1}, "r²SCAN": {"forms": 1}}, "forms": [{"form": "A", "Br": {"neighbours_A": {"Cu": [2.64, 2.64, 2.64, 2.64, 2.64, 2.64, 2.64, 2.64, 2.64, 2.64, 2.64, 2.64]}, "next_atom_beyond_those_A": 3.6, "Voronoi_volume_A3": 13.0, "from_the_nearest_Cu_site_A": 0.0, "Bader_charge_e": -0.46}, "over_the_lowest_form_eV": {"r²SCAN": 0.0}}], "lowest_form_over_the_lowest_state_of_Br_here_eV": {"r²SCAN": 0.0, "PBEsol": 0.0, "RPBE": 0.0}}, {"defect": "Br in place of Cu, with one Cu vacancy", "searched": {"PET-MAD": {"starts": 20, "forms": 5, "paths": 9}, "r²SCAN": {"forms": 2, "paths": 2, "further_tops_looked_at": 1}}, "forms": [{"form": "A", "Br": {"neighbours_A": {"Cu": [2.43, 2.43, 2.43, 2.44, 2.69, 2.7]}, "next_atom_beyond_those_A": 3.02, "Voronoi_volume_A3": 15.3, "from_the_nearest_Cu_site_A": 0.75, "Bader_charge_e": -0.44}, "emptiest_Cu_site_before_it_was_emptied": {"neighbours_A": {"Cu": [2.53, 2.53, 2.53, 2.53, 2.53, 2.53, 2.53, 2.53, 2.53, 2.53, 2.53, 2.53]}, "next_atom_beyond_those_A": 3.58, "Voronoi_volume_A3": 11.4}, "nearest_atom_to_that_site_now_A": 1.78, "Br_to_that_A": 1.78, "over_the_lowest_form_eV": {"r²SCAN": 0.0}}, {"form": "B", "Br": {"neighbours_A": {"Cu": [2.63, 2.63, 2.63, 2.63, 2.63, 2.63, 2.63, 2.64, 2.64, 2.64, 2.66, 2.66]}, "next_atom_beyond_those_A": 3.58, "Voronoi_volume_A3": 13.0, "from_the_nearest_Cu_site_A": 0.01, "Bader_charge_e": -0.46}, "emptiest_Cu_site_before_it_was_emptied": {"neighbours_A": {"Cu": [2.53, 2.53, 2.53, 2.53, 2.53, 2.53, 2.53, 2.53, 2.53, 2.53, 2.53, 2.53]}, "next_atom_beyond_those_A": 3.58, "Voronoi_volume_A3": 11.4}, "nearest_atom_to_that_site_now_A": 2.41, "Br_to_that_A": 4.37, "over_the_lowest_form_eV": {"r²SCAN": 0.77}}], "lowest_form_over_the_lowest_state_of_Br_here_eV": {"r²SCAN": 0.37, "PBEsol": 0.56, "RPBE": 0.32}, "main_hops": [{"hop": 1, "between_forms": ["A", "A"], "atoms_that_move_A": [["Br", 1.03]], "Br_at_the_top": {"neighbours_A": {"Cu": [2.4, 2.4, 2.4, 2.41]}, "next_atom_beyond_those_A": 2.84, "Voronoi_volume_A3": 15.7, "Bader_charge_e": -0.44}, "top_over_its_two_ends_eV": {"r²SCAN": [0.02, 0.02]}, "top_over_the_lowest_form_eV": {"r²SCAN": 0.02}}, {"hop": 2, "between_forms": ["A", "B"], "atoms_that_move_A": [["Cu", 2.42]], "Cu_at_the_top": {"neighbours_A": {"Cu": [2.32, 2.34, 2.36, 2.38]}, "next_atom_beyond_those_A": 2.63, "Voronoi_volume_A3": 14.4, "Bader_charge_e": 0.08}, "top_over_its_two_ends_eV": {"r²SCAN": [1.07, 0.3]}, "top_over_the_lowest_form_eV": {"r²SCAN": 1.07}}], "lowest_route_in_any_direction": {"hops_in_a_repeat": 7, "repeat_A": 2.53, "highest_hop": 2, "migration_barrier_eV": {"r²SCAN": 1.07, "PBEsol": 1.03, "RPBE": 0.93}}}, {"defect": "Br as an interstitial, or on a site beside an interstitial Cu atom", "not_calculated": "The learned potential put this defect's forms, and any routes that it found, over 1 eV above another's."}], "at_the_boundary": [{"defect": "Br on a site", "searched": {"PET-MAD": {"starts": 25, "forms": 9}, "r²SCAN": {"forms": 2}}, "forms": [{"form": "A", "Br": {"height_A": 1.04, "neighbours_A": {"Cu": [2.33, 2.44, 2.56, 2.57, 2.76, 2.77, 2.79, 2.81, 2.82, 2.92]}, "next_atom_beyond_those_A": 3.39, "Voronoi_volume_A3": 14.6, "from_the_nearest_Cu_site_A": 0.27, "Bader_charge_e": -0.48}, "over_the_lowest_form_eV": {"r²SCAN": 0.0}}, {"form": "B", "Br": {"height_A": 0.0, "neighbours_A": {"Cu": [2.57, 2.58, 2.59, 2.59, 2.83, 2.84, 2.89, 2.89, 3.01, 3.02, 3.03, 3.03, 3.19, 3.19]}, "next_atom_beyond_those_A": 3.42, "Voronoi_volume_A3": 15.7, "from_the_nearest_Cu_site_A": 0.32, "Bader_charge_e": -0.4}, "over_the_lowest_form_eV": {"r²SCAN": 0.01}}], "lowest_form_over_the_lowest_state_of_Br_here_eV": {"r²SCAN": 0.34, "PBEsol": 0.17, "RPBE": 0.3}}, {"defect": "Br in place of Cu, with one Cu vacancy", "searched": {"PET-MAD": {"starts": 202, "forms": 133, "paths": 293}, "r²SCAN": {"forms": 15, "paths": 9, "further_tops_looked_at": 14}}, "forms": [{"form": "A", "Br": {"height_A": 0.01, "neighbours_A": {"Cu": [2.5, 2.5, 2.68, 2.87, 2.9]}, "next_atom_beyond_those_A": 3.13, "Voronoi_volume_A3": 17.8, "from_the_nearest_Cu_site_A": 1.16, "Bader_charge_e": -0.46}, "emptiest_Cu_site_before_it_was_emptied": {"height_A": 1.15, "neighbours_A": {"Cu": [2.29, 2.42, 2.44, 2.44, 2.44, 2.51, 2.52, 2.52, 2.65, 2.65]}, "next_atom_beyond_those_A": 3.43, "Voronoi_volume_A3": 11.9}, "nearest_atom_to_that_site_now_A": 1.19, "Br_to_that_A": 1.19, "over_the_lowest_form_eV": {"r²SCAN": 0.0}}, {"form": "B", "Br": {"height_A": 1.16, "neighbours_A": {"Cu": [2.48, 2.52, 2.53, 2.57, 2.57, 2.59]}, "next_atom_beyond_those_A": 3.15, "Voronoi_volume_A3": 16.6, "from_the_nearest_Cu_site_A": 1.12, "Bader_charge_e": -0.47}, "emptiest_Cu_site_before_it_was_emptied": {"height_A": 2.1, "neighbours_A": {"Cu": [2.41, 2.42, 2.51, 2.51, 2.53, 2.53, 2.55, 2.55, 2.55, 2.55, 2.83, 2.83]}, "next_atom_beyond_those_A": 3.56, "Voronoi_volume_A3": 11.8}, "nearest_atom_to_that_site_now_A": 1.46, "Br_to_that_A": 1.46, "over_the_lowest_form_eV": {"r²SCAN": 0.29}}, {"form": "C", "Br": {"height_A": 1.28, "neighbours_A": {"Cu": [2.44, 2.47, 2.5, 2.54, 2.68, 2.68]}, "next_atom_beyond_those_A": 2.98, "Voronoi_volume_A3": 16.4, "from_the_nearest_Cu_site_A": 0.86, "Bader_charge_e": -0.46}, "emptiest_Cu_site_before_it_was_emptied": {"height_A": 2.71, "neighbours_A": {"Cu": [2.44, 2.44, 2.5, 2.51, 2.51, 2.52, 2.52, 2.54, 2.56, 2.56, 2.56, 2.89]}, "next_atom_beyond_those_A": 3.55, "Voronoi_volume_A3": 11.6}, "nearest_atom_to_that_site_now_A": 1.76, "Br_to_that_A": 1.76, "over_the_lowest_form_eV": {"r²SCAN": 0.47}}, {"form": "D", "Br": {"height_A": 0.97, "neighbours_A": {"Cu": [2.43, 2.48, 2.53, 2.59, 2.7, 2.89, 2.94, 2.95, 2.99]}, "next_atom_beyond_those_A": 3.1, "Voronoi_volume_A3": 16.2, "from_the_nearest_Cu_site_A": 1.29, "Bader_charge_e": -0.45}, "emptiest_Cu_site_before_it_was_emptied": {"height_A": 1.56, "neighbours_A": {"Cu": [2.43, 2.43, 2.52, 2.52, 2.53, 2.53, 2.53, 2.55, 2.55, 2.56, 2.82, 3.13]}, "next_atom_beyond_those_A": 3.55, "Voronoi_volume_A3": 12.2}, "nearest_atom_to_that_site_now_A": 1.35, "Br_to_that_A": 1.35, "over_the_lowest_form_eV": {"r²SCAN": 0.7}}, {"form": "E", "Br": {"height_A": 0.94, "neighbours_A": {"Cu": [2.51, 2.52, 2.53, 2.55, 2.55]}, "next_atom_beyond_those_A": 3.09, "Voronoi_volume_A3": 16.7, "from_the_nearest_Cu_site_A": 1.18, "Bader_charge_e": -0.46}, "emptiest_Cu_site_before_it_was_emptied": {"height_A": 0.0, "neighbours_A": {"Cu": [2.41, 2.41, 2.43, 2.43, 2.43, 2.43, 2.51, 2.51, 2.56, 2.56]}, "next_atom_beyond_those_A": 3.46, "Voronoi_volume_A3": 11.4}, "nearest_atom_to_that_site_now_A": 1.34, "Br_to_that_A": 1.34, "over_the_lowest_form_eV": {"r²SCAN": 0.71}}, {"form": "F", "Br": {"height_A": 1.01, "neighbours_A": {"Cu": [2.33, 2.43, 2.45, 2.59, 2.68, 2.75, 2.79, 2.86, 2.98, 3.03]}, "next_atom_beyond_those_A": 3.43, "Voronoi_volume_A3": 14.7, "from_the_nearest_Cu_site_A": 0.41, "Bader_charge_e": -0.48}, "emptiest_Cu_site_before_it_was_emptied": {"height_A": 1.15, "neighbours_A": {"Cu": [2.29, 2.42, 2.44, 2.44, 2.44, 2.51, 2.52, 2.52, 2.65, 2.65]}, "next_atom_beyond_those_A": 3.43, "Voronoi_volume_A3": 11.9}, "nearest_atom_to_that_site_now_A": 2.07, "Br_to_that_A": 3.28, "over_the_lowest_form_eV": {"r²SCAN": 1.04}}, {"form": "G", "Br": {"height_A": 0.11, "neighbours_A": {"Cu": [2.35, 2.45, 2.46, 2.46, 2.76, 2.76, 2.78, 2.84, 2.85]}, "next_atom_beyond_those_A": 3.43, "Voronoi_volume_A3": 14.6, "from_the_nearest_Cu_site_A": 0.95, "Bader_charge_e": -0.51}, "emptiest_Cu_site_before_it_was_emptied": {"height_A": 1.15, "neighbours_A": {"Cu": [2.29, 2.42, 2.44, 2.44, 2.44, 2.51, 2.52, 2.52, 2.65, 2.65]}, "next_atom_beyond_those_A": 3.43, "Voronoi_volume_A3": 11.9}, "nearest_atom_to_that_site_now_A": 2.13, "Br_to_that_A": 2.69, "over_the_lowest_form_eV": {"r²SCAN": 1.33}}], "lowest_form_over_the_lowest_state_of_Br_here_eV": {"r²SCAN": 0.0, "PBEsol": 0.0, "RPBE": 0.0}, "main_hops": [{"hop": 1, "between_forms": ["B", "C"], "atoms_that_move_A": [["Cu", 2.73], ["Br", 1.17]], "Br_at_the_top": {"height_A": 1.06, "neighbours_A": {"Cu": [2.31, 2.34, 2.43, 2.65, 2.66, 2.71, 2.96, 2.96, 2.99]}, "next_atom_beyond_those_A": 3.29, "Voronoi_volume_A3": 14.9, "Bader_charge_e": -0.47}, "top_over_its_two_ends_eV": {"r²SCAN": [1.09, 0.9]}, "top_over_the_lowest_form_eV": {"r²SCAN": 1.37}}, {"hop": 2, "between_forms": ["F", "D"], "atoms_that_move_A": [["Cu", 2.61], ["Br", 1.25]], "Br_at_the_top": {"height_A": 1.14, "neighbours_A": {"Cu": [2.38, 2.51, 2.52, 2.59, 2.6, 2.68, 2.73, 2.75, 2.77, 2.86]}, "next_atom_beyond_those_A": 3.47, "Voronoi_volume_A3": 14.1, "Bader_charge_e": -0.49}, "top_over_its_two_ends_eV": {"r²SCAN": [0.46, 0.8]}, "top_over_the_lowest_form_eV": {"r²SCAN": 1.5}}, {"hop": 3, "between_forms": ["G", "E"], "atoms_that_move_A": [["Cu", 2.62], ["Br", 0.84]], "Br_at_the_top": {"height_A": 0.1, "neighbours_A": {"Cu": [2.47, 2.47, 2.5, 2.55, 2.61, 2.61, 2.66, 2.75, 2.85, 2.85]}, "next_atom_beyond_those_A": 3.44, "Voronoi_volume_A3": 13.7, "Bader_charge_e": -0.5}, "top_over_its_two_ends_eV": {"r²SCAN": [0.26, 0.88]}, "top_over_the_lowest_form_eV": {"r²SCAN": 1.59}}], "lowest_route_along_[001]": {"hops_in_a_repeat": 6, "repeat_A": {"[001]": 3.58, "[1-30]": 0.0}, "highest_hop": 1, "migration_barrier_eV": {"r²SCAN": 1.37, "PBEsol": 1.39, "RPBE": 1.21}}, "lowest_route_along_[1-30]": {"hops_in_a_repeat": 12, "repeat_A": {"[001]": 0.0, "[1-30]": 5.65}, "highest_hop": 3, "migration_barrier_eV": {"r²SCAN": 1.59, "PBEsol": 1.5, "RPBE": 1.4}}}, {"defect": "Br as an interstitial, or on a site beside an interstitial Cu atom", "searched": {"PET-MAD": {"starts": 146, "forms": 72, "paths": 1157}, "r²SCAN": {"forms": 14, "paths": 11, "further_tops_looked_at": 35}}, "forms": [{"form": "A", "Br": {"height_A": 0.02, "neighbours_A": {"Cu": [2.58, 2.58, 2.59, 2.6]}, "next_atom_beyond_those_A": 2.86, "Voronoi_volume_A3": 16.0, "from_the_nearest_Cu_site_A": 0.36, "Bader_charge_e": -0.4}, "Cu_atom_farthest_off_a_site": {"height_A": 0.0, "neighbours_A": {"Cu": [2.31, 2.31, 2.31, 2.35, 2.35, 2.35, 2.36, 2.51, 2.51, 2.79, 2.8]}, "next_atom_beyond_those_A": 3.83, "Voronoi_volume_A3": 10.3, "from_the_nearest_Cu_site_A": 1.94}, "Br_to_that_A": 4.08, "host_atoms_well_off_their_sites": 1, "over_the_lowest_form_eV": {"r²SCAN": 0.0}}, {"form": "B", "Br": {"height_A": 0.9, "neighbours_A": {"Cu": [2.4, 2.4, 2.42, 2.44, 2.54, 2.62]}, "next_atom_beyond_those_A": 2.94, "Voronoi_volume_A3": 14.3, "from_the_nearest_Cu_site_A": 0.8, "Bader_charge_e": -0.45}, "Cu_atom_farthest_off_a_site": {"height_A": 0.21, "neighbours_A": {"Cu": [2.3, 2.35, 2.36, 2.38, 2.4, 2.42, 2.53, 2.57, 2.63], "Br": [2.54]}, "next_atom_beyond_those_A": 3.16, "Voronoi_volume_A3": 11.1, "from_the_nearest_Cu_site_A": 1.93}, "Br_to_that_A": 2.54, "host_atoms_well_off_their_sites": 1, "over_the_lowest_form_eV": {"r²SCAN": 0.25}}, {"form": "C", "Br": {"height_A": 1.27, "neighbours_A": {"Cu": [2.49, 2.59, 2.61, 2.61, 2.7, 2.7, 2.77, 2.95, 3.02]}, "next_atom_beyond_those_A": 3.21, "Voronoi_volume_A3": 16.2, "from_the_nearest_Cu_site_A": 1.27, "Bader_charge_e": -0.44}, "Cu_atom_farthest_off_a_site": {"height_A": 0.2, "neighbours_A": {"Cu": [2.3, 2.33, 2.35, 2.36, 2.37, 2.39, 2.4, 2.48, 2.52, 2.54]}, "next_atom_beyond_those_A": 3.13, "Voronoi_volume_A3": 10.5, "from_the_nearest_Cu_site_A": 1.94}, "Br_to_that_A": 4.56, "host_atoms_well_off_their_sites": 2, "over_the_lowest_form_eV": {"r²SCAN": 0.3}}, {"form": "D", "Br": {"height_A": 1.22, "neighbours_A": {"Cu": [2.46, 2.53, 2.58, 2.6, 2.69, 2.74, 2.75, 2.95]}, "next_atom_beyond_those_A": 3.27, "Voronoi_volume_A3": 16.3, "from_the_nearest_Cu_site_A": 1.25, "Bader_charge_e": -0.45}, "Cu_atom_farthest_off_a_site": {"height_A": 0.01, "neighbours_A": {"Cu": [2.3, 2.31, 2.32, 2.32, 2.32, 2.34, 2.35, 2.43, 2.55, 2.82, 2.88]}, "next_atom_beyond_those_A": 3.61, "Voronoi_volume_A3": 10.2, "from_the_nearest_Cu_site_A": 1.93}, "Br_to_that_A": 4.41, "host_atoms_well_off_their_sites": 2, "over_the_lowest_form_eV": {"r²SCAN": 0.51}}, {"form": "E", "Br": {"height_A": 0.63, "neighbours_A": {"Cu": [2.34, 2.37, 2.46, 2.56, 2.58, 2.89, 2.92, 2.94, 2.94, 2.95]}, "next_atom_beyond_those_A": 3.49, "Voronoi_volume_A3": 15.0, "from_the_nearest_Cu_site_A": 1.59, "Bader_charge_e": -0.46}, "Cu_atom_farthest_off_a_site": {"height_A": 0.37, "neighbours_A": {"Cu": [2.3, 2.32, 2.39, 2.41, 2.45, 2.46, 2.46, 2.56, 2.63]}, "next_atom_beyond_those_A": 3.2, "Voronoi_volume_A3": 12.3, "from_the_nearest_Cu_site_A": 1.82}, "Br_to_that_A": 3.53, "host_atoms_well_off_their_sites": 3, "over_the_lowest_form_eV": {"r²SCAN": 0.59}}, {"form": "F", "Br": {"height_A": 1.87, "neighbours_A": {"Cu": [2.38, 2.41, 2.54, 2.56, 2.57, 2.59, 2.72, 2.91, 2.97]}, "next_atom_beyond_those_A": 3.28, "Voronoi_volume_A3": 14.4, "from_the_nearest_Cu_site_A": 1.17, "Bader_charge_e": -0.46}, "Cu_atom_farthest_off_a_site": {"height_A": 0.55, "neighbours_A": {"Cu": [2.4, 2.41, 2.44, 2.49, 2.5, 2.51, 2.59, 2.61, 2.63], "Br": [2.59]}, "next_atom_beyond_those_A": 3.23, "Voronoi_volume_A3": 12.5, "from_the_nearest_Cu_site_A": 1.41}, "Br_to_that_A": 2.59, "host_atoms_well_off_their_sites": 3, "over_the_lowest_form_eV": {"r²SCAN": 0.62}}, {"form": "G", "Br": {"height_A": 1.38, "neighbours_A": {"Cu": [2.42, 2.46, 2.54, 2.59, 2.64, 2.75, 2.75, 2.77, 2.89, 2.91, 2.92, 3.09]}, "next_atom_beyond_those_A": 3.49, "Voronoi_volume_A3": 14.2, "from_the_nearest_Cu_site_A": 0.23, "Bader_charge_e": -0.44}, "Cu_atom_farthest_off_a_site": {"height_A": 0.03, "neighbours_A": {"Cu": [2.3, 2.31, 2.32, 2.32, 2.33, 2.35, 2.38, 2.5, 2.51, 2.79, 2.87]}, "next_atom_beyond_those_A": 3.78, "Voronoi_volume_A3": 10.3, "from_the_nearest_Cu_site_A": 1.97}, "Br_to_that_A": 4.02, "host_atoms_well_off_their_sites": 1, "over_the_lowest_form_eV": {"r²SCAN": 0.71}}, {"form": "H", "Br": {"height_A": 0.92, "neighbours_A": {"Cu": [2.51, 2.56, 2.56, 2.68, 2.78, 2.84, 2.89, 2.97, 3.08]}, "next_atom_beyond_those_A": 3.2, "Voronoi_volume_A3": 16.8, "from_the_nearest_Cu_site_A": 1.26, "Bader_charge_e": -0.44}, "Cu_atom_farthest_off_a_site": {"height_A": 0.13, "neighbours_A": {"Cu": [2.29, 2.31, 2.34, 2.37, 2.4, 2.4, 2.46, 2.49, 2.59, 2.71, 2.84]}, "next_atom_beyond_those_A": 3.01, "Voronoi_volume_A3": 10.8, "from_the_nearest_Cu_site_A": 1.86}, "Br_to_that_A": 4.65, "host_atoms_well_off_their_sites": 4, "over_the_lowest_form_eV": {"r²SCAN": 0.74}}, {"form": "I", "Br": {"height_A": 0.81, "neighbours_A": {"Cu": [2.48, 2.57, 2.58, 2.59, 2.63, 2.67, 2.73, 3.01, 3.02, 3.04]}, "next_atom_beyond_those_A": 3.22, "Voronoi_volume_A3": 15.3, "from_the_nearest_Cu_site_A": 0.86, "Bader_charge_e": -0.44}, "Cu_atom_farthest_off_a_site": {"height_A": 0.04, "neighbours_A": {"Cu": [2.3, 2.31, 2.32, 2.36, 2.36, 2.39, 2.41, 2.55, 2.62, 2.72, 2.74, 2.85]}, "next_atom_beyond_those_A": 3.82, "Voronoi_volume_A3": 10.6, "from_the_nearest_Cu_site_A": 1.85}, "Br_to_that_A": 4.4, "host_atoms_well_off_their_sites": 3, "over_the_lowest_form_eV": {"r²SCAN": 0.78}}], "lowest_form_over_the_lowest_state_of_Br_here_eV": {"r²SCAN": 0.55, "PBEsol": 0.38, "RPBE": 0.47}, "main_hops": [{"hop": 1, "between_forms": ["B", "E"], "atoms_that_move_A": [["Cu", 1.89], ["Br", 1.2]], "Br_at_the_top": {"height_A": 0.79, "neighbours_A": {"Cu": [2.35, 2.38, 2.42, 2.5, 2.51]}, "next_atom_beyond_those_A": 2.83, "Voronoi_volume_A3": 14.9, "Bader_charge_e": -0.45}, "top_over_its_two_ends_eV": {"r²SCAN": [0.44, 0.11]}, "top_over_the_lowest_form_eV": {"r²SCAN": 0.7}}, {"hop": 2, "between_forms": ["D", "C"], "atoms_that_move_A": [["Cu", 1.86], ["Cu", 1.79]], "Cu_at_the_top": {"height_A": 0.74, "neighbours_A": {"Cu": [2.32, 2.34, 2.35, 2.37, 2.43, 2.44, 2.52, 2.56]}, "next_atom_beyond_those_A": 2.93, "Voronoi_volume_A3": 12.0, "Bader_charge_e": -0.02}, "top_over_its_two_ends_eV": {"r²SCAN": [0.19, 0.4]}, "top_over_the_lowest_form_eV": {"r²SCAN": 0.71}}, {"hop": 3, "between_forms": ["one that isn't listed", "D"], "atoms_that_move_A": [["Cu", 1.6]], "Cu_at_the_top": {"height_A": 0.72, "neighbours_A": {"Cu": [2.31, 2.37, 2.4, 2.44, 2.56, 2.75, 2.75, 2.88, 2.92], "Br": [2.54]}, "next_atom_beyond_those_A": 3.21, "Voronoi_volume_A3": 13.1, "Bader_charge_e": 0.1}, "top_over_the_lowest_form_eV": {"r²SCAN": 0.71}}, {"hop": 4, "between_forms": ["G", "F"], "atoms_that_move_A": [["Cu", 2.03], ["Cu", 1.97], ["Cu", 1.62], ["Br", 1.42], ["Cu", 1.2], ["Cu", 0.94]], "Br_at_the_top": {"height_A": 1.58, "neighbours_A": {"Cu": [2.4, 2.5, 2.5, 2.66, 2.67, 2.71, 2.76, 2.82, 2.93, 3.02]}, "next_atom_beyond_those_A": 3.1, "Voronoi_volume_A3": 14.7, "Bader_charge_e": -0.46}, "top_over_its_two_ends_eV": {"r²SCAN": [0.26, 0.34]}, "top_over_the_lowest_form_eV": {"r²SCAN": 0.97}}, {"hop": 5, "between_forms": ["I", "H"], "atoms_that_move_A": [["Cu", 1.85], ["Br", 0.91]], "Br_at_the_top": {"height_A": 0.83, "neighbours_A": {"Cu": [2.54, 2.54, 2.66, 2.68, 2.76, 2.79, 2.83, 2.83, 2.84]}, "next_atom_beyond_those_A": 3.16, "Voronoi_volume_A3": 16.0, "Bader_charge_e": -0.44}, "top_over_its_two_ends_eV": {"r²SCAN": [0.2, 0.24]}, "top_over_the_lowest_form_eV": {"r²SCAN": 0.98}}], "lowest_route_along_[001]": {"hops_in_a_repeat": 7, "repeat_A": {"[001]": 3.58, "[1-30]": 0.0}, "highest_hop": 3, "migration_barrier_eV": {"r²SCAN": 0.71, "PBEsol": 0.84, "RPBE": 0.66}}, "lowest_route_along_[1-30]": {"highest_hop": 5, "migration_barrier_eV": {"r²SCAN": 0.98, "PBEsol": 1.09, "RPBE": 0.87}}}], "result": {"in the perfect crystal": {"carried_in_r²SCAN_by": "Br in place of Cu, with one Cu vacancy", "activation_energy_eV": {"r²SCAN": 1.44, "PBEsol": 1.59, "RPBE": 1.25}}, "along [001]": {"carried_in_r²SCAN_by": "Br as an interstitial, or on a site beside an interstitial Cu atom", "activation_energy_eV": {"r²SCAN": 1.26, "PBEsol": 1.22, "RPBE": 1.14}}, "along [1-30]": {"carried_in_r²SCAN_by": "Br as an interstitial, or on a site beside an interstitial Cu atom", "activation_energy_eV": {"r²SCAN": 1.53, "PBEsol": 1.46, "RPBE": 1.35}}, "segregation_energy_eV_negative_if_bound": {"r²SCAN": -1.58, "PBEsol": -1.32, "RPBE": -1.35}, "easiest_top_over_the_lowest_state_in_the_perfect_crystal_eV": {"r²SCAN": -0.31, "PBEsol": -0.1, "RPBE": -0.21}, "easiest_direction_less_the_perfect_crystal_eV": {"r²SCAN": -0.18, "PBEsol": -0.38, "RPBE": -0.11}, "agreement": "The methods agree on the sign. In r²SCAN, PBEsol and RPBE the activation energy is lower along the boundary. They span 0.27 eV, or 71% of the largest.", "with_the_segregation_energy_counted": {"about": "That difference plus the segregation energy is the change in the activation energy of the flux of Br, while it's dilute and in equilibrium with the perfect crystal. A strongly bound one soon fills its sites, and then gains less.", "easiest_direction_less_the_perfect_crystal_eV": {"r²SCAN": -1.76, "PBEsol": -1.69, "RPBE": -1.46}, "agreement": "The methods agree on the sign. In r²SCAN, PBEsol and RPBE that flux has a lower activation energy along the boundary. They span 0.30 eV, or 17% of the largest."}, "log10_rates": {"about": "The common logarithm of (kT/h) exp(−E/kT), per second, with that activation energy as E. The prefactor is assumed, and entropies and correlation are left out, so it may be off by a few powers of ten.", "at_100_C": {"easiest direction": {"r²SCAN": -4.1, "PBEsol": -3.6, "RPBE": -2.5, "spread": 1.6}, "perfect crystal": {"r²SCAN": -6.6, "PBEsol": -8.6, "RPBE": -4.0, "spread": 4.6}}, "at_400_C": {"easiest direction": {"r²SCAN": 3.7, "PBEsol": 4.0, "RPBE": 4.6, "spread": 0.9}, "perfect crystal": {"r²SCAN": 2.4, "PBEsol": 1.2, "RPBE": 3.8, "spread": 2.6}}}}, "structures": {"of": "Br as an interstitial, or on a site beside an interstitial Cu atom, at the boundary, relaxed in r²SCAN", "cell_A": [[7.1513, 5.6536, 0.0], [-7.1513, 5.6536, 0.0], [0.0, 0.0, 23.2678]], "boundary_at_z_A": 11.63, "symbols": "Cu Cu Cu Cu Cu Cu Cu Cu Cu Cu Cu Cu Cu Cu Cu Cu Cu Cu Cu Cu Cu Cu Cu Cu Cu Cu Cu Cu Cu Cu Cu Cu Cu Cu Cu Cu Cu Cu Cu Cu Cu Cu Cu Cu Cu Cu Cu Cu Cu Cu Cu Cu Cu Cu Cu Cu Cu Cu Cu Cu Cu Cu Cu Cu Cu Cu Cu Cu Cu Cu Cu Cu Cu Cu Cu Cu Cu Cu Cu Cu Cu Cu Cu Cu Cu Cu Cu Cu Cu Cu Cu Cu Cu Cu Cu Cu Cu Cu Cu Cu Cu Cu Cu Cu Cu Cu Cu Cu Cu Cu Cu Cu Cu Cu Cu Cu Cu Cu Cu Cu Cu Cu Cu Cu Cu Cu Cu Cu Cu Cu Cu Cu Cu Cu Cu Cu Cu Cu Cu Cu Cu Cu Cu Cu Cu Cu Cu Cu Cu Cu Cu Cu Cu Cu Cu Cu Cu Cu Cu Cu Br", "lowest_form_A": [[-0.89, 10.37, 0.0], [-2.68, 6.55, 0.0], [-2.68, 8.78, 1.15], [-0.89, 7.06, 1.56], [-0.89, 7.06, 21.7], [-2.68, 8.78, 22.12], [2.68, 4.71, 0.0], [0.89, 0.9, 0.0], [0.89, 3.13, 1.15], [2.68, 1.4, 1.56], [2.68, 1.4, 21.7], [0.89, 3.13, 22.12], [2.68, 10.37, 0.0], [0.89, 6.55, 0.0], [0.89, 8.78, 1.15], [2.68, 7.06, 1.56], [2.68, 7.06, 21.7], [0.89, 8.78, 22.12], [6.26, 10.37, 0.0], [4.47, 6.55, 0.0], [4.47, 8.78, 1.15], [6.26, 7.06, 1.56], [6.26, 7.06, 21.7], [4.47, 8.78, 22.12], [-2.68, 11.01, 2.08], [-0.9, 9.35, 2.68], [-2.69, 7.6, 3.27], [-0.9, 5.93, 3.8], [-2.68, 9.89, 4.35], [-0.89, 8.19, 4.92], [-2.69, 6.48, 5.5], [-0.88, 10.44, 6.05], [-2.68, 8.75, 6.59], [-0.88, 7.05, 7.16], [-2.65, 10.99, 7.72], [-0.88, 9.32, 8.29], [-2.68, 7.57, 8.78], [-0.96, 5.91, 9.4], [-2.69, 9.93, 10.01], [-1.06, 8.16, 10.43], [-2.68, 6.46, 11.63], [-1.04, 8.16, 12.83], [-2.69, 9.93, 13.26], [-0.95, 5.91, 13.86], [-2.67, 7.57, 14.48], [-0.88, 9.32, 14.97], [-2.65, 10.99, 15.55], [-0.88, 7.05, 16.11], [-2.68, 8.74, 16.68], [-0.88, 10.44, 17.22], [-2.69, 6.48, 17.77], [-0.89, 8.19, 18.34], [-2.68, 9.88, 18.91], [-0.9, 5.92, 19.47], [-2.69, 7.6, 20.0], [-0.9, 9.35, 20.59], [-2.68, 11.01, 21.18], [0.89, 5.35, 2.09], [2.68, 3.69, 2.69], [0.89, 1.95, 3.27], [2.68, 0.27, 3.8], [0.89, 4.23, 4.37], [2.67, 2.52, 4.94], [0.89, 0.82, 5.5], [2.69, 4.79, 6.04], [0.89, 3.08, 6.64], [2.65, 1.38, 7.21], [0.9, 5.38, 7.68], [2.7, 3.66, 8.27], [0.9, 1.93, 9.0], [2.69, 0.24, 9.51], [0.9, 4.3, 9.82], [2.88, 2.46, 10.44], [0.9, 2.88, 11.64], [2.66, 4.67, 11.64], [2.88, 2.46, 12.82], [0.9, 4.3, 13.45], [2.69, 0.24, 13.76], [0.9, 1.93, 14.26], [2.7, 3.66, 14.99], [0.9, 5.38, 15.58], [2.65, 1.38, 16.05], [0.9, 3.09, 16.62], [2.69, 4.79, 17.23], [0.9, 0.82, 17.76], [2.67, 2.53, 18.32], [0.9, 4.23, 18.9], [2.68, 0.27, 19.46], [0.9, 1.95, 20.0], [2.68, 3.69, 20.58], [0.9, 5.36, 21.18], [0.89, 11.01, 2.08], [2.68, 9.35, 2.68], [0.89, 7.6, 3.26], [2.69, 5.93, 3.8], [0.9, 9.88, 4.35], [2.68, 8.19, 4.92], [0.9, 6.49, 5.46], [2.67, 10.44, 6.05], [0.9, 8.75, 6.6], [2.68, 7.05, 7.16], [0.9, 11.0, 7.78], [2.68, 9.32, 8.3], [0.9, 7.6, 8.83], [2.75, 5.91, 9.41], [0.9, 9.86, 10.03], [2.86, 8.15, 10.44], [-0.94, 10.31, 11.63], [2.74, 10.3, 11.63], [2.84, 8.15, 12.84], [0.9, 9.86, 13.23], [2.75, 5.91, 13.86], [0.9, 7.6, 14.44], [2.68, 9.32, 14.97], [0.9, 11.0, 15.49], [2.68, 7.05, 16.11], [0.9, 8.76, 16.67], [2.67, 10.44, 17.22], [0.9, 6.49, 17.8], [2.68, 8.19, 18.34], [0.9, 9.88, 18.92], [2.69, 5.92, 19.46], [0.9, 7.6, 20.01], [2.68, 9.35, 20.59], [0.9, 11.01, 21.18], [4.47, 11.01, 2.08], [6.26, 9.35, 2.69], [4.47, 7.6, 3.27], [6.26, 5.92, 3.8], [4.47, 9.89, 4.35], [6.27, 8.18, 4.94], [4.49, 6.48, 5.5], [6.26, 10.45, 6.04], [4.47, 8.75, 6.59], [6.3, 7.04, 7.21], [4.44, 10.99, 7.72], [6.24, 9.31, 8.27], [4.47, 7.57, 8.78], [6.26, 5.9, 9.51], [4.49, 9.93, 10.0], [6.06, 8.11, 10.45], [4.46, 6.46, 11.64], [6.29, 10.32, 11.63], [6.06, 8.11, 12.82], [4.49, 9.93, 13.26], [6.26, 5.9, 13.76], [4.47, 7.57, 14.49], [6.24, 9.31, 15.0], [4.44, 10.99, 15.55], [6.3, 7.04, 16.05], [4.47, 8.75, 16.68], [6.25, 10.44, 17.23], [4.49, 6.48, 17.76], [6.27, 8.18, 18.32], [4.47, 9.89, 18.92], [6.26, 5.92, 19.46], [4.48, 7.6, 19.99], [6.26, 9.35, 20.58], [4.47, 11.01, 21.19], [0.91, 11.88, 11.63], [0.89, 6.96, 11.62]], "top_of_the_easiest_route_A": [[-0.89, 10.37, 0.0], [-2.68, 6.55, 0.0], [-2.68, 8.78, 1.15], [-0.89, 7.06, 1.56], [-0.89, 7.06, 21.7], [-2.68, 8.78, 22.12], [2.68, 4.71, 0.0], [0.89, 0.9, 0.0], [0.89, 3.13, 1.15], [2.68, 1.4, 1.56], [2.68, 1.4, 21.7], [0.89, 3.13, 22.12], [2.68, 10.37, 0.0], [0.89, 6.55, 0.0], [0.89, 8.78, 1.15], [2.68, 7.06, 1.56], [2.68, 7.06, 21.7], [0.89, 8.78, 22.12], [6.26, 10.37, 0.0], [4.47, 6.55, 0.0], [4.47, 8.78, 1.15], [6.26, 7.06, 1.56], [6.26, 7.06, 21.7], [4.47, 8.78, 22.12], [-2.68, 11.01, 2.08], [-0.89, 9.35, 2.68], [-2.68, 7.6, 3.26], [-0.9, 5.92, 3.8], [-2.68, 9.88, 4.34], [-0.89, 8.18, 4.92], [-2.69, 6.47, 5.47], [-0.91, 10.43, 6.05], [-2.68, 8.74, 6.58], [-0.9, 7.02, 7.15], [-2.69, 10.98, 7.77], [-0.92, 9.29, 8.31], [-2.65, 7.58, 8.76], [-0.89, 5.9, 9.47], [-2.78, 9.77, 10.04], [-0.93, 8.06, 10.47], [-2.23, 6.3, 11.81], [-0.97, 10.18, 11.61], [-0.94, 8.15, 12.85], [-2.66, 10.08, 13.3], [-0.84, 5.93, 13.84], [-2.66, 7.58, 14.45], [-0.91, 9.34, 15.01], [-2.67, 11.06, 15.54], [-0.89, 7.06, 16.13], [-2.68, 8.77, 16.67], [-0.88, 10.48, 17.22], [-2.68, 6.5, 17.8], [-0.89, 8.21, 18.35], [-2.68, 9.9, 18.91], [-0.89, 5.93, 19.47], [-2.68, 7.62, 20.0], [-0.89, 9.36, 20.59], [-2.68, 11.01, 21.18], [0.89, 5.35, 2.08], [2.68, 3.7, 2.67], [0.89, 1.94, 3.28], [2.67, 0.26, 3.8], [0.89, 4.22, 4.35], [2.68, 2.53, 4.91], [0.88, 0.81, 5.51], [2.69, 4.79, 6.02], [0.9, 3.08, 6.59], [2.68, 1.36, 7.13], [0.9, 5.35, 7.68], [2.69, 3.65, 8.24], [0.91, 1.95, 8.77], [4.45, -1.33, 9.85], [0.94, 4.29, 9.85], [1.26, 2.82, 11.66], [0.62, 0.55, 11.88], [2.59, 4.85, 11.67], [3.51, 2.56, 12.36], [0.92, 4.33, 13.4], [2.71, 0.32, 13.75], [1.04, 1.96, 14.31], [2.75, 3.66, 14.91], [0.91, 5.37, 15.59], [2.7, 1.4, 16.09], [0.94, 3.09, 16.62], [2.7, 4.81, 17.2], [0.9, 0.84, 17.76], [2.69, 2.54, 18.33], [0.91, 4.24, 18.89], [2.68, 0.28, 19.47], [0.9, 1.96, 19.99], [2.68, 3.7, 20.58], [0.9, 5.36, 21.18], [0.89, 11.01, 2.08], [2.68, 9.34, 2.69], [0.9, 7.6, 3.26], [2.68, 5.92, 3.79], [0.89, 9.88, 4.36], [2.68, 8.17, 4.94], [0.9, 6.48, 5.48], [2.66, 10.42, 6.06], [0.88, 8.73, 6.61], [2.69, 7.03, 7.2], [0.88, 10.97, 7.76], [2.65, 9.31, 8.3], [0.84, 7.55, 8.83], [2.69, 5.88, 9.45], [0.85, 9.81, 10.03], [2.5, 8.06, 10.43], [0.72, 6.54, 11.66], [2.68, 10.25, 11.66], [2.46, 8.07, 12.8], [0.86, 9.85, 13.28], [2.66, 5.96, 13.86], [0.84, 7.6, 14.47], [2.67, 9.34, 14.95], [0.92, 11.04, 15.51], [2.69, 7.09, 16.09], [0.9, 8.78, 16.67], [2.68, 10.45, 17.22], [0.91, 6.51, 17.79], [2.69, 8.2, 18.34], [0.9, 9.9, 18.92], [2.69, 5.93, 19.46], [0.9, 7.61, 20.0], [2.69, 9.36, 20.59], [0.9, 11.01, 21.19], [4.47, 11.0, 2.09], [6.25, 9.34, 2.69], [4.47, 7.59, 3.27], [6.26, 5.92, 3.81], [4.46, 9.87, 4.37], [6.25, 8.16, 4.95], [4.47, 6.47, 5.51], [6.26, 10.42, 6.02], [4.46, 8.72, 6.64], [6.23, 7.02, 7.23], [4.47, 10.99, 7.67], [6.26, 9.31, 8.28], [4.45, 7.59, 8.96], [6.25, 5.82, 9.48], [4.44, 8.54, 11.65], [6.38, 8.01, 10.41], [4.52, 6.26, 11.35], [6.41, 10.15, 11.59], [6.36, 8.09, 12.89], [4.51, 10.01, 13.41], [6.29, 5.91, 13.83], [4.44, 7.62, 14.32], [6.28, 9.33, 15.01], [4.47, 11.03, 15.58], [6.29, 7.07, 16.04], [4.47, 8.75, 16.63], [6.27, 10.45, 17.23], [4.49, 6.5, 17.77], [6.27, 8.19, 18.31], [4.48, 9.89, 18.9], [6.26, 5.94, 19.47], [4.48, 7.61, 20.0], [6.26, 9.35, 20.57], [4.48, 11.01, 21.18], [2.77, 1.13, 10.4]]}, "run_times": ["search for forms and paths on the learned potential PET-MAD, 19 runs (107 to 161 atoms): 2 to 3,303 s each on 8 vCPUs (AMD EPYC, Intel Xeon).", "search for forms and paths on the learned potential PET-MAD, 2 runs (159 to 161 atoms): 3,472 to 4,488 s each on 16 vCPUs (AMD EPYC, Intel Xeon).", "force constants on the learned potential PET-MAD, from which DFT's optimiser starts, 20 runs (159 to 161 atoms): 49 to 249 s each on 8 vCPUs (AMD EPYC, Intel Xeon).", "r²SCAN relaxations of forms, paths and saddles in the DFT code, 28 runs (159 to 161 atoms): 12 to 125 s each on one H100.", "r²SCAN single point, with a search for lower electronic states, in the DFT code, 31 runs (107 to 161 atoms): 32 to 66 s each on one H100.", "PBEsol stresses of the perfect crystal, for its lattice, in the DFT code (1 atoms): 4 s on 16 vCPUs (AMD EPYC).", "PBEsol single point, with a search for lower electronic states, in the DFT code, 10 runs (159 to 161 atoms): 25 to 36 s each on one H100.", "RPBE stresses of the perfect crystal, for its lattice, in the DFT code (1 atoms): 5 s on 16 vCPUs (AMD EPYC).", "RPBE single point, with a search for lower electronic states, in the DFT code, 10 runs (159 to 161 atoms): 27 to 42 s each on one H100.", "r²SCAN single point, with a search for lower electronic states, in the DFT code, 2 runs (108 to 160 atoms): 371 to 796 s each on 16 vCPUs (AMD EPYC).", "PBEsol single point, with a search for lower electronic states, in the DFT code (160 atoms): 453 s on 16 vCPUs (AMD EPYC).", "RPBE single point, with a search for lower electronic states, in the DFT code (160 atoms): 482 s on 16 vCPUs (AMD EPYC).", "r²SCAN relaxations of forms, paths and saddles in the DFT code, 5 runs (107 to 108 atoms): 136 to 491 s each on 8 vCPUs (AMD EPYC 9755).", "PBEsol single point, with a search for lower electronic states, in the DFT code, 4 runs (107 to 108 atoms): 311 to 722 s each on 8 vCPUs (AMD EPYC, AMD EPYC 9755).", "RPBE single point, with a search for lower electronic states, in the DFT code, 4 runs (107 to 108 atoms): 339 to 756 s each on 8 vCPUs (AMD EPYC, AMD EPYC 9755)."]}